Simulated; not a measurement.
{"material": "amorphous Mg₀.₆Sc₀.₄O₁.₂ on 4H-SiC", "family": "amorphous insulators on GaN and silicon carbide", "design": {"channel": "4H-SiC", "host": "Mg", "guest": "Sc", "share": 0.4, "nitrogen": 0}, "what": "one cell of amorphous Mg₀.₆Sc₀.₄O₁.₂", "formula": "Mg33Sc22O66", "method": "Quenched from the melt with the learned potential PET-MAD, which also gave the vibrations, and relaxed with its cell in r²SCAN (our DFT code). The gap with vibrations is from one snapshot, so its difference from the gap at rest is noisy. A gap is at Γ. It passes over one filled level for every 20 anions, and up to as many empty ones that are spread over fewer than ten atoms. The optical permittivity is from r²SCAN in VASP.", "check_against_measurements": {"summary": "Barriers for holes were compared with 18 photoemission values from three groups, mostly of simple oxides on GaN. A change of insulator within one group's values was 0.63 eV off, against 1.03 eV for predicting no change, but among the metal oxides alone it was hardly better than predicting no change. Barriers for electrons failed the same check (1.6 eV off, no better than no change), and oxynitrides, the interface's own dipole and the other properties are unchecked.", "properties": {"barrier for holes": {"bar": "missed, with an error in a change of 0.63 eV, where 0.5 was allowed and predicting no change gives 1.03", "least_change_taken_as_resolved": "0.65 eV"}}, "failed": {"barrier for electrons": "an error in a change of 1.63 eV, against a bar of 0.50 and 1.60 for predicting no change"}}, "known_limit": "Against 12 measured cases on GaN and SiC, ten of this method's conduction edges were within about 0.8 eV, as often high as low. MgO's was about 3 eV too low, and that of an oxide of Al and Ti 1.5 eV too high. So a change in the barrier for electrons between insulators was no better than predicting none.", "caveats": ["By our own rule, a cell is partly crystallised if its cations' strongest Bragg peak is over half a perfect crystal's. Glassy ones have 0.15 to 0.4 of it, and some lie between.", "The hybrid's gaps of these glasses can miss those of real films by about 2 eV either way. Silica's is 9.9 eV against a measured 8.9 (Afanas'ev and Stesmans, 2000), and MgO's barriers on GaN are 2.3 eV for holes and 0.1 for electrons, against a measured 1.2 and 2.8 (Supardan and colleagues, 2019)."], "quench_ps": 14.4, "partly_crystallised": false, "density_g_cm3": 3.291, "optical_permittivity_zz": 3.454, "gap_ev": {"r2scan": 4.104, "hse06": 5.09, "dielectric_dependent_pbe0": 6.195, "dielectric_dependent_pbe0_with_vibrations": 6.008}, "cations": {"Mg": {"anions_around": 4.758, "median_bond_angstrom": 2.039}, "Sc": {"anions_around": 5.727, "median_bond_angstrom": 2.104}}, "largest_force_left_ev_angstrom": 0.032, "structure_from_learned_potential": {"lattice_angstrom": [[11.302, 0.0, 0.0], [0.0, 11.302, 0.0], [0.0, 0.0, 11.302]], "sites_fractional": [["O", 0.8468, 0.3487, 0.6346], ["O", 0.3245, 0.6345, 0.077], ["O", 0.298, 0.2375, 0.6215], ["O", 0.8828, 0.9499, 0.6819], ["O", 0.445, 0.7134, 0.7793], ["O", 0.7066, 0.1375, 0.7697], ["O", 0.8404, 0.4867, 0.4483], ["Sc", 0.6499, 0.3106, 0.0596], ["Sc", 0.8196, 0.5447, 0.6314], ["Sc", 0.1468, 0.1891, 0.7096], ["O", 0.037, 0.4145, 0.2014], ["O", 0.6246, 0.6208, 0.4544], ["O", 0.963, 0.6315, 0.568], ["O", 0.3991, 0.5205, 0.5409], ["Mg", 0.4318, 0.9453, 0.6284], ["O", 0.6275, 0.3466, 0.4504], ["Mg", 0.5657, 0.0139, 0.4301], ["Mg", 0.3749, 0.5442, 0.3718], ["Sc", 0.4916, 0.3096, 0.3166], ["Sc", 0.174, 0.496, 0.1011], ["O", 0.6468, 0.8999, 0.8269], ["Sc", 0.0027, 0.9355, 0.8095], ["Sc", 0.4006, 0.8052, 0.123], ["Mg", 0.075, 0.633, 0.7114], ["Mg", 0.5411, 0.4158, 0.8336], ["Sc", 0.7183, 0.6526, 0.0943], ["Mg", 0.6836, 0.7837, 0.4933], ["Sc", 0.2746, 0.0256, 0.9054], ["O", 0.3852, 0.9519, 0.2368], ["Mg", 0.7688, 0.5101, 0.899], ["Mg", 0.5567, 0.4694, 0.5704], ["Mg", 0.9392, 0.3491, 0.4821], ["Sc", 0.7863, 0.8531, 0.9433], ["O", 0.9057, 0.2203, 0.3676], ["Sc", 0.6311, 0.7082, 0.7586], ["Sc", 0.4694, 0.5238, 0.1079], ["Mg", 0.5445, 0.7117, 0.3195], ["O", 0.4707, 0.3275, 0.1322], ["O", 0.5705, 0.1421, 0.2995], ["O", 0.1575, 0.5934, 0.8685], ["Sc", 0.2303, 0.0262, 0.1818], ["O", 0.2656, 0.2008, 0.8544], ["Mg", 0.9545, 0.0251, 0.0915], ["O", 0.7322, 0.3379, 0.222], ["O", 0.3518, 0.1092, 0.0666], ["Mg", 0.9882, 0.6226, 0.939], ["Sc", 0.6965, 0.4864, 0.3447], ["O", 0.7633, 0.3368, 0.9166], ["O", 0.1291, 0.3727, 0.7138], ["Mg", 0.3259, 0.8812, 0.3977], ["Mg", 0.9126, 0.8, 0.5962], ["O", 0.7909, 0.6172, 0.2566], ["Mg", 0.8837, 0.65, 0.4032], ["Mg", 0.2832, 0.1599, 0.4636], ["O", 0.6567, 0.1294, 0.0415], ["O", 0.3, 0.8414, 0.9517], ["O", 0.1629, 0.0089, 0.7635], ["O", 0.7611, 0.7236, 0.6425], ["Mg", 0.9067, 0.3002, 0.2016], ["O", 0.5068, 0.2487, 0.8981], ["O", 0.5359, 0.3253, 0.6777], ["Mg", 0.4182, 0.2085, 0.7425], ["Mg", 0.2057, 0.6807, 0.2415], ["O", 0.1426, 0.9231, 0.415], ["O", 0.7187, 0.6887, 0.9089], ["O", 0.0813, 0.6434, 0.0948], ["Sc", 0.0294, 0.0869, 0.3865], ["Mg", 0.0382, 0.8384, 0.3098], ["Mg", 0.584, 0.083, 0.8873], ["Sc", 0.834, 0.1768, 0.9109], ["O", 0.3644, 0.7195, 0.3284], ["O", 0.6136, 0.4918, 0.0096], ["O", 0.1062, 0.3989, 0.4633], ["O", 0.9438, 0.9763, 0.2571], ["Sc", 0.7157, 0.9889, 0.6717], ["O", 0.3348, 0.3171, 0.3924], ["O", 0.3808, 0.4622, 0.9052], ["Mg", 0.4706, 0.8656, 0.8734], ["O", 0.1773, 0.8478, 0.1839], ["Mg", 0.0921, 0.5732, 0.4702], ["O", 0.1083, 0.1107, 0.5479], ["O", 0.515, 0.4935, 0.2837], ["Sc", 0.6903, 0.2552, 0.6296], ["O", 0.5437, 0.6893, 0.1461], ["O", 0.0657, 0.8108, 0.6818], ["O", 0.8557, 0.8168, 0.4286], ["Sc", 0.515, 0.0558, 0.1441], ["O", 0.8794, 0.0033, 0.9338], ["Mg", 0.9515, 0.5697, 0.1876], ["O", 0.6952, 0.1116, 0.5224], ["O", 0.1994, 0.5838, 0.6037], ["Mg", 0.1712, 0.348, 0.3098], ["O", 0.2477, 0.5054, 0.2609], ["Mg", 0.9598, 0.3683, 0.7641], ["O", 0.9328, 0.1957, 0.0692], ["O", 0.8625, 0.557, 0.0386], ["O", 0.1263, 0.0362, 0.0251], ["O", 0.6247, 0.8674, 0.3442], ["O", 0.9179, 0.5366, 0.7905], ["O", 0.9834, 0.7982, 0.922], ["O", 0.395, 0.0297, 0.4801], ["O", 0.5885, 0.8964, 0.5853], ["Mg", 0.3247, 0.6464, 0.8994], ["Mg", 0.1359, 0.7968, 0.0211], ["Mg", 0.7241, 0.2117, 0.367], ["Mg", 0.3479, 0.6694, 0.6235], ["O", 0.5116, 0.917, 0.0345], ["Mg", 0.0851, 0.2114, 0.9833], ["O", 0.1684, 0.1555, 0.298], ["O", 0.995, 0.21, 0.829], ["Sc", 0.364, 0.2784, 0.9948], ["O", 0.0454, 0.6646, 0.3301], ["O", 0.3124, 0.8319, 0.5781], ["Sc", 0.1632, 0.9242, 0.5937], ["Sc", 0.252, 0.4069, 0.5708], ["Mg", 0.2156, 0.4283, 0.8503], ["O", 0.1884, 0.3484, 0.0084], ["O", 0.6512, 0.5262, 0.7285], ["Mg", 0.7863, 0.8786, 0.2771], ["O", 0.778, 0.8246, 0.1114], ["O", 0.4318, 0.0225, 0.7909]]}, "structure_after_r2scan": {"lattice_angstrom": [[11.216, -0.06, -0.035], [-0.06, 11.297, 0.064], [-0.035, 0.064, 11.337]], "sites_fractional": [["O", 0.8454, 0.3495, 0.6342], ["O", 0.3246, 0.6374, 0.0737], ["O", 0.2966, 0.2391, 0.6221], ["O", 0.8844, 0.9533, 0.678], ["O", 0.4442, 0.7135, 0.7791], ["O", 0.7033, 0.1377, 0.7701], ["O", 0.8463, 0.4861, 0.4469], ["Sc", 0.649, 0.3135, 0.0588], ["Sc", 0.8191, 0.5458, 0.6309], ["Sc", 0.1435, 0.1888, 0.7092], ["O", 0.0367, 0.4143, 0.2007], ["O", 0.6308, 0.6177, 0.4581], ["O", 0.9629, 0.6344, 0.5694], ["O", 0.3984, 0.5224, 0.5395], ["Mg", 0.4331, 0.9467, 0.6284], ["O", 0.6294, 0.3453, 0.4521], ["Mg", 0.566, 0.0124, 0.4297], ["Mg", 0.3747, 0.5375, 0.3698], ["Sc", 0.4949, 0.3089, 0.3156], ["Sc", 0.1685, 0.4953, 0.0951], ["O", 0.6461, 0.8971, 0.8251], ["Sc", 0.0018, 0.9369, 0.8085], ["Sc", 0.4011, 0.8056, 0.1228], ["Mg", 0.0725, 0.6344, 0.7161], ["Mg", 0.5396, 0.4183, 0.8339], ["Sc", 0.7176, 0.651, 0.0928], ["Mg", 0.6854, 0.7844, 0.4934], ["Sc", 0.2753, 0.0258, 0.9056], ["O", 0.3872, 0.9522, 0.2371], ["Mg", 0.7669, 0.5112, 0.8976], ["Mg", 0.5573, 0.4721, 0.5697], ["Mg", 0.9421, 0.348, 0.483], ["Sc", 0.7854, 0.8528, 0.943], ["O", 0.9073, 0.2196, 0.3688], ["Sc", 0.6315, 0.7103, 0.7581], ["Sc", 0.4653, 0.5245, 0.1097], ["Mg", 0.5474, 0.7062, 0.3194], ["O", 0.4702, 0.3279, 0.1333], ["O", 0.5723, 0.1411, 0.299], ["O", 0.1528, 0.5898, 0.8747], ["Sc", 0.2306, 0.026, 0.1819], ["O", 0.2639, 0.2014, 0.8545], ["Mg", 0.9526, 0.0223, 0.0903], ["O", 0.7316, 0.3386, 0.223], ["O", 0.352, 0.1089, 0.0661], ["Mg", 0.9843, 0.6238, 0.9409], ["Sc", 0.7008, 0.4841, 0.3454], ["O", 0.7632, 0.3382, 0.9158], ["O", 0.1249, 0.3713, 0.7129], ["Mg", 0.3271, 0.8794, 0.3976], ["Mg", 0.9139, 0.8025, 0.5954], ["O", 0.7908, 0.6192, 0.2567], ["Mg", 0.8852, 0.6513, 0.4034], ["Mg", 0.2847, 0.1623, 0.4648], ["O", 0.6583, 0.1317, 0.0402], ["O", 0.2993, 0.8428, 0.9501], ["O", 0.1631, 0.01, 0.763], ["O", 0.7622, 0.7259, 0.6435], ["Mg", 0.9069, 0.2974, 0.2016], ["O", 0.5057, 0.2511, 0.8999], ["O", 0.5347, 0.3279, 0.6784], ["Mg", 0.4162, 0.2116, 0.7447], ["Mg", 0.2072, 0.6769, 0.2385], ["O", 0.1432, 0.9238, 0.4154], ["O", 0.7196, 0.6881, 0.909], ["O", 0.0795, 0.6457, 0.0967], ["Sc", 0.0307, 0.085, 0.3853], ["Mg", 0.0409, 0.8369, 0.3099], ["Mg", 0.5809, 0.0852, 0.8882], ["Sc", 0.8293, 0.1759, 0.9136], ["O", 0.365, 0.7162, 0.3281], ["O", 0.6097, 0.4921, 0.0088], ["O", 0.1105, 0.4029, 0.4613], ["O", 0.9467, 0.9752, 0.2558], ["Sc", 0.7155, 0.99, 0.6721], ["O", 0.3384, 0.3195, 0.3924], ["O", 0.3774, 0.4623, 0.9021], ["Mg", 0.47, 0.8652, 0.8731], ["O", 0.1813, 0.8463, 0.1843], ["Mg", 0.0932, 0.5763, 0.4768], ["O", 0.1093, 0.111, 0.546], ["O", 0.5189, 0.4944, 0.2846], ["Sc", 0.6878, 0.256, 0.6293], ["O", 0.5437, 0.6889, 0.1456], ["O", 0.0665, 0.8119, 0.6841], ["O", 0.8585, 0.8178, 0.4272], ["Sc", 0.516, 0.0557, 0.1446], ["O", 0.8782, 0.0032, 0.9316], ["Mg", 0.9505, 0.5685, 0.1894], ["O", 0.6935, 0.1118, 0.5241], ["O", 0.1993, 0.583, 0.6135], ["Mg", 0.1738, 0.3495, 0.3079], ["O", 0.256, 0.5004, 0.2482], ["Mg", 0.955, 0.3673, 0.7671], ["O", 0.9318, 0.1931, 0.0705], ["O", 0.8607, 0.5533, 0.0402], ["O", 0.1253, 0.0322, 0.0239], ["O", 0.6243, 0.8658, 0.3437], ["O", 0.9167, 0.5374, 0.7906], ["O", 0.9812, 0.7985, 0.9213], ["O", 0.3951, 0.0309, 0.4802], ["O", 0.5887, 0.8947, 0.5844], ["Mg", 0.3221, 0.6461, 0.8979], ["Mg", 0.1349, 0.7992, 0.0221], ["Mg", 0.7257, 0.21, 0.3701], ["Mg", 0.3492, 0.67, 0.6237], ["O", 0.5122, 0.919, 0.0332], ["Mg", 0.0833, 0.2072, 0.9818], ["O", 0.1698, 0.1558, 0.2959], ["O", 0.9918, 0.2077, 0.8292], ["Sc", 0.3619, 0.2797, 0.995], ["O", 0.0494, 0.6629, 0.3324], ["O", 0.3134, 0.8316, 0.5778], ["Sc", 0.1654, 0.9255, 0.5943], ["Sc", 0.2521, 0.408, 0.5742], ["Mg", 0.2113, 0.4275, 0.8496], ["O", 0.1848, 0.3461, 0.0071], ["O", 0.6519, 0.528, 0.7298], ["Mg", 0.7867, 0.8768, 0.2759], ["O", 0.7801, 0.824, 0.111], ["O", 0.432, 0.0241, 0.7904]]}, "run_times": ["r²SCAN and HSE06 on the channel's crystal in our DFT code (8 atoms): 8 s on 16 vCPUs (Intel Xeon).", "melt, quench and vibrations of the glass with PET-MAD, 6 runs (121 atoms): 1,260 to 1,463 s each on 4 vCPUs (Intel Xeon).", "r²SCAN relaxation of the glass in our DFT code, 6 runs (121 atoms): 121 to 938 s each on 16 vCPUs (AMD EPYC).", "levels of the glass in our DFT code, once with HSE06 and twice with dielectric-dependent PBE0, 6 runs (121 atoms): 305 to 726 s each on 16 vCPUs (AMD EPYC, Intel Xeon).", "melt and quench of the insulator on the channel with PET-MAD, 10 runs (290 atoms): 762 to 1,792 s each on 16 vCPUs (AMD EPYC, Intel Xeon).", "r²SCAN relaxation of the stack in our DFT code, 10 runs (386 atoms): 202 to 842 s each on 16 vCPUs (AMD EPYC, Intel Xeon)."]}